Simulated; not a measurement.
{"formula": "Sr4IrO6", "space_group": "R-3c", "property": "thermal expansion", "method": {"name": "the quasi-harmonic approximation to first order (Grüneisen's relation), by finite displacements in r²SCAN", "program": "The DFT code for the forces and stresses, with our own scripts for the phonons and their sums", "known_error": "In our test of r²SCAN on 31 insulators without moments, mostly simple and all bonded in three dimensions, the mean coefficient near 300 K was typically 9% from the measured one, and nine in ten were within 20%, while the seven whose axes were compared, all uniaxial, were typically 1 × 10⁻⁶/K off along an axis and 4 at worst, which a crystal that expands more may exceed."}, "notes": ["The phonons are frozen waves at 2 special wavevectors, in supercells of up to 44 atoms, with the crystal pulled and pushed by up to 0.8%.", "The modes and the stiffness are kept as at 0 K, so above 300 K a real crystal's coefficient usually rises further than these do.", "The full quasi-harmonic approximation, which lets the crystal soften as it swells, is no surer than the first order. Here the full approximation takes each frequency as a straight line in the strain. In our test on seven cubic crystals, a fifth to a third of its rise over the first-order value came from that simplification.", "The listed modes are at the volume of 0 K, and their Grüneisen parameters are for pressure from all sides. A single mode's is less sure than a group's, above all at a low frequency.", "Left out are defects, melting and other changes of phase, and any anharmonicity beyond the modes' shift with strain.", "The spins are held in their order of 0 K at every temperature, so the change of volume as that order is lost, as in Invar, is left out too, as is their heat capacity.", "Heat's excitation of an ion's low-lying d or f levels isn't calculated, so where such levels are unequally filled the axes can be far off.", "A mean coefficient is over the directions, and at one temperature unless a range is named. The bulk moduli are Reuss's bound. Those at 0 and 300 K are the static lattice's at those temperatures' volumes, so they have only the softening that comes from swelling. The modes are grouped by frequency, and their Grüneisen parameters are weighted by heat capacity. Those, the thermal pressures and any compliances are at the volume of 0 K with zero-point motion, and the mean coefficient is the thermal pressure over three times the modulus there.", "Wavevectors q are in the reciprocal axes of the conventional cell.", "The values leave out spin–orbit coupling.", "The remaining notes are on the crystal's structure and ground state.", "The magnetic orders were compared without spin–orbit coupling, which is strong on Ir, and can change which is lowest.", "r²SCAN can choose the wrong magnetic order, or give one to a crystal that really has none."], "caution": "Some of these results are doubtful; see the notes after them.", "structure": {"cell": {"a": 9.759, "c": 11.85}, "sites": [["Sr", "6a", 0, 0, 0.25], ["Sr", "18e", 0.3659, 0, 0.25], ["Ir", "6b", 0, 0, 0], ["O", "36f", 0.0269, 0.1846, 0.4008]], "relaxed_in": "r²SCAN", "starting_structure": "a measured one from the Crystallography Open Database"}, "values": {"mean_linear_expansion_at_300_K_1e-6_per_K": 12.5, "expansion_by_axis_at_300_K_1e-6_per_K": {"a": 12.3, "b": 12.3, "c": 12.9}, "thermal_pressure_by_axis_at_300_K_MPa_per_K": {"a": 3.7, "b": 3.7, "c": 4.4}, "compliances_at_0_K_per_TPa": {"S11 + S12": 5.23, "S13": -1.57, "S33": 5.54}, "mean_linear_expansion_by_temperature_1e-6_per_K": {"100 K": 7.1, "200 K": 11.0, "300 K": 12.5, "400 K": 13.1, "500 K": 13.4, "700 K": 13.7, "1000 K": 13.8, "1300 K": null}, "mean_linear_expansion_from_300_to_1000_K_1e-6_per_K": 13.5, "fully_quasi_harmonic_expansion_at_300_K_1e-6_per_K": 13.3, "electrons_part_of_expansion_1e-6_per_K": -0.1, "mean_gruneisen_parameter_at_300_K": 1.6, "mean_frequency_by_half_of_the_modes_cm-1": {"lower": 137, "upper": 387}, "gruneisen_parameter_by_half_of_the_modes": {"lower": 1.9, "upper": 1.2}, "part_of_mean_expansion_by_half_of_the_modes_1e-6_per_K": {"lower": 8.3, "upper": 4.2}, "thermal_pressure_at_300_K_MPa_per_K": 3.8, "zero_point_swelling_percent_of_volume": 0.7, "volume_at_300_K_Å3_per_atom": 15.02, "density_at_300_K_g_per_cm3": 6.42, "static_bulk_modulus_GPa": 106, "bulk_modulus_at_0_K_GPa": 103, "bulk_modulus_at_300_K_GPa": 100, "heat_capacity_at_constant_pressure_at_300_K_J_per_K_mol_atoms": 22.0, "specific_heat_at_300_K_J_per_g_K": 0.379, "electrons_part_of_heat_capacity_J_per_K_mol_atoms": 0.2, "calculated_wavevectors": [{"at": "q = (1/2, 0, 1/2)", "percent_of_zone": 50.0, "modes_as_cm-1_and_gruneisen_parameter": [[53, 2.2], [55, 1.7], [67, 0.9], [68, 0.9], [104, 2.5], [105, 2.2], [106, 1.6], [107, 1.6], [112, 2.5], [112, 2.5], [117, 2.2], [118, 1.6], [118, 2.1], [118, 2.0], [123, 1.7], [123, 1.7], [129, 2.4], [131, 2.2], [136, 2.2], [137, 2.1], [156, 1.4], [156, 1.5], [158, 1.8], [161, 1.8], [165, 2.2], [167, 2.3], [170, 1.99], [170, 2.17], [197, 2.77], [197, 2.77], [211, 1.23], [211, 1.23], [248, 1.87], [248, 1.67], [260, 1.82], [262, 1.61], [289, 1.43], [289, 1.4], [313, 1.11], [313, 1.07], [321, 1.18], [322, 1.14], [344, 1.15], [347, 1.18], [358, 1.32], [360, 1.21], [374, 1.29], [376, 1.2], [383, 1.35], [384, 1.36], [388, 1.13], [388, 1.26], [391, 1.13], [393, 1.27], [421, 1.21], [429, 1.14], [448, 1.03], [449, 1.13], [449, 1.14], [450, 0.97], [479, 1.21], [480, 1.23], [485, 1.14], [487, 1.15], [557, 0.94], [560, 0.93]]}, {"at": "q = (0, 1/2, 1)", "percent_of_zone": 50.0, "modes_as_cm-1_and_gruneisen_parameter": [[71, 2.4], [72, 1.6], [85, 1.6], [86, 1.1], [89, 2.5], [92, 1.6], [95, 1.0], [97, 1.6], [106, 1.7], [111, 2.4], [119, 2.0], [120, 2.1], [121, 1.9], [125, 1.7], [128, 2.9], [132, 1.9], [134, 2.4], [137, 2.1], [139, 2.3], [142, 1.6], [147, 2.1], [155, 1.8], [157, 2.0], [164, 0.8], [164, 1.8], [167, 1.3], [171, 1.88], [183, 2.04], [184, 2.86], [186, 2.2], [192, 2.12], [226, 1.29], [228, 1.88], [244, 1.96], [248, 1.78], [282, 1.62], [284, 1.39], [298, 1.37], [301, 0.98], [316, 1.59], [321, 1.03], [334, 1.15], [338, 1.29], [341, 1.16], [345, 1.24], [353, 1.31], [361, 1.08], [363, 1.26], [379, 1.3], [384, 1.22], [386, 1.17], [387, 1.21], [389, 1.15], [391, 1.16], [404, 1.06], [436, 1.03], [439, 1.09], [450, 1.13], [451, 1.22], [460, 1.21], [473, 1.22], [497, 1.04], [497, 1.15], [511, 1.01], [541, 0.98], [563, 0.96]]}]}, "measured": ["Measured: volume 14.79 Å³/atom (diffraction)."], "ground_state": {"method": "r²SCAN", "program": "dft", "energy_above_hull_meV_per_atom": 0, "magnetic_order": "ferromagnetic", "kind_of_order_is_decided_in_this_method": false}, "notes_on_the_results": {"notes": ["As a check, a set that samples the zone more coarsely (one special wavevector, in a supercell of 44 atoms) gives a mean coefficient of 12.5 × 10⁻⁶/K and a mean Grüneisen parameter of 1.60, both at 300 K. Along an axis the two sets' coefficients differ by up to 0.3 × 10⁻⁶/K. Both sets were chosen by the learned potential PET-OMat, which gives 14.5 × 10⁻⁶/K for the mean coefficient at 300 K, on a structure that the potential relaxed and DFT didn't.", "By 1300 K its length along an axis has changed by over 1.7%, beyond which this first-order theory isn't trusted. At face value, and if the crystal stays solid, its mean coefficient is 13.8 × 10⁻⁶/K at 1300 K, which isn't counted as a result.", "In the coarser set of wavevectors, the Grüneisen parameters of the groups of modes differ by up to 0.01, and their mean frequencies by up to 1%.", "No mode at these wavevectors has a negative Grüneisen parameter.", "In DFT the crystal has no imaginary mode at the wavevectors that were calculated for these numbers, near the volume that zero-point motion gives it. The electrons are smeared by 0.25 eV, which can hide an instability that comes from states near the Fermi level. The crystal is stable throughout the zone in the learned potential PET-OMat, on a structure that the potential relaxed and DFT didn't.", "A separate calculation of its harmonic spectrum, by frozen waves, found no imaginary mode at its own wavevectors.", "The remaining notes are on the crystal's structure and ground state.", "The magnetic order is undecided, since the lowest states are too close to rank with confidence.", "The gap depends on the order: in r²SCAN and on the same k-points, another state, with opposed spins and no net moment, has a gap that is 0.13 eV wider.", "A distortion to a lower symmetry strains the crystal by up to 0.9% and shifts atoms by up to 0.04 Å, which is averaged out in the structure that is given.", "Without a U, the gap in r²SCAN of a compound with moments on an open d shell can be several times too narrow."]}, "run_times": {"this_property": ["The learned potential PET-OMat, relaxation, and quasi-harmonic phonons in supercells (22-atom unit cell): 6.2 min on 4 vCPUs (AMD EPYC).", "r²SCAN single point (22 atoms, 128 k-points, spin-polarised): 27 s on 16 vCPUs (AMD EPYC).", "r²SCAN single point, 393 runs (spin-polarised): from 27 s (22 atoms, 128 k-points) to 2.8 min (44 atoms, 50 k-points) on 16 vCPUs, summing to 12 h.", "Together these used 194 vCPU-hours."]}}